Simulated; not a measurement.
{"fragment": "H2", "formula": "H2", "covered_by": "Br*, 8 in the cell, or 7.2 a nm²", "face": "Mo(321)", "about": "Part of a network of reactions for the thermal atomic layer deposition of Mo on itself. The slab was cut from the crystal at rev-vdW-DF2's lattice (a = 3.149 Å), and is 8.2 Å thick, with its lowest 45% of atoms held. It has narrow (110) terraces, between close-packed steps. In rev-vdW-DF2's tests of this slab with Cl, CO and an adatom, a finer k-mesh than the energies' moved an energy of adsorption by up to 0.02 eV (0.9%), a wider cell (where the site was the same) by 0.010 eV (0.5%), and more held layers by 0.007 eV (0.4%), where the percentages are of those energies' mean size.", "method": "Plane-wave PAW DFT in our DFT code. rev-vdW-DF2 made the structures and vibrations, from starts that learned potentials proposed, and r²SCAN+rVV10, optB88-vdW and RPBE are single points on those structures. optB88-vdW is close kin to rev-vdW-DF2, so their agreement shows little. RPBE has no dispersion, so it binds large fragments too weakly, to the slab and to each other. A star marks what is adsorbed. Energies are electronic, with no zero-point energy unless they say so. PET-MAD ran with D3 dispersion. The slab is Mo66, with its lowest 30 atoms held, in a cell of 1.11 nm² by 25 Å, with a dipole correction. Its k-mesh is 2×2 shifted for structures and 3×3 for energies, which are extrapolated from a Gaussian smearing of 0.2 eV. Each energy had a search for lower electronic states. rev-vdW-DF2's also tested for a magnet, and the other methods have spin only where it found one. In a bond or a structure the slab's atoms are marked (s) and the layer's (l), and z is from the slab's highest atom under the layer alone. Atoms count as bonded within 1.22 times the sum of their covalent radii plus 0.1 Å, and hollows of different stacking aren't told apart. Wavenumbers are with the slab held still, so by the reduced mass the stretch of a bond to one of its atoms is too low, by up to about half where that atom is much the lighter. The layer is held still too, so the stretch of a heavy atom's bond to one of its light atoms can be several times too low. The layer's copies are spectators, and whatever the equation names is added to them. Every structure has that same count, which stay whole on the slab but are arranged anew, and its energy is taken against the layer alone, as its own search arranged it, which needn't be the lowest way. What is added can squeeze the spectators into the rest of a small cell, which can cost more than on a wide face at this coverage. Only a metal atom that is added, bare or in a complex, may bond to spectators, and not if one of its ligands is their like. Any other bond to one counts as another species, and so as another step. Whether such a layer would form, or last at a process's temperature, isn't tested here.", "the_layer_alone_in_rev-vdW-DF2": {"copies_by_their_bonds": {"Br to 3 Mo": 5, "Br to 2 Mo": 3}}, "known_errors": ["Against 9 binding energies of H, O and small molecules on Ru, Rh and Ir, derived from measurements, the mean absolute error was 0.33 eV (29% of the mean size) in rev-vdW-DF2, 0.49 (43%) in r²SCAN+rVV10, 0.33 (29%) in optB88-vdW and 0.29 (25%) in RPBE. In rev-vdW-DF2, all of them were too strong. RPBE's error is mostly that of NH₃ and two alkanes, which it binds too weakly or not at all. In rev-vdW-DF2, 7 differences between them of over 0.2 eV (0.61 on average) were 25% off, and 100% had the right sign. So rev-vdW-DF2 missed our pass mark (0.2 eV and 25%, with differences under 50% off and 85% right in sign). Trends between faces are barely tested. No measured case had a halogen, a precursor or a large ligand, or was on Mo or a compound.", "That check is of clean faces. Among spectators only two values were checked, water's binding among O on Ru and CO's barrier to burning among O on Rh (with 0.44 of a layer, against the measured 0.5), and the mean absolute error was 0.18 eV (20% of the mean size) in rev-vdW-DF2, 0.33 (37%) in r²SCAN+rVV10, 0.18 (21%) in optB88-vdW and 0.27 (30%) in RPBE. These are too few for a pass.", "A lower arrangement may exist. A fragment that is no step's reactant has seldom had such a start.", "Of 161 random states and tops on covered faces, a search twice as long from another seed found one lower by over 0.1 eV for 29 (18%), by 1.12 eV at most, and only a higher one for 25. It found one for 1 of the 2 that had none.", "In 14 random cases with no spin in the narrower cells, VASP's r²SCAN+rVV10 gave the saddles' heights over their two ends within 0.008 eV of this program's on average (1.0% of their mean size), and 0.04 eV at worst."], "search": "The learned potential PET-MAD relaxed 56 starts, and then 32 changes to the lowest. The starts brought the free molecule down onto the layer or into a hole in it, or took its poses from the clean face, so a lower form may lie behind a barrier. Some were set aside, as it left the surface (4 starts); it broke up (2 starts). Another learned potential relaxed the lowest again. DFT relaxed 5 of the proposed structures.", "reaction": "H2(g) → H2*", "its_energy_eV": {"covered": {"rev-vdW-DF2": -0.22, "r²SCAN+rVV10": -0.34, "optB88-vdW": -0.18, "RPBE": 0.06, "range": "0.40 eV, 200% of their mean size (0.16 eV without RPBE)", "signs": "differ, but only by RPBE's"}, "clean": {"rev-vdW-DF2": -0.44, "r²SCAN+rVV10": -0.57, "optB88-vdW": -0.41, "RPBE": -0.27}}, "rise_from_the_clean_face_eV": {"rev-vdW-DF2": 0.23, "r²SCAN+rVV10": 0.23, "optB88-vdW": 0.23, "RPBE": 0.33, "range": "0.10 eV, 39% of their mean size (0.00 eV without RPBE)", "signs": "agree"}, "entrance": "PET-MAD pressed the molecule through the layer onto the slab and lifted it off in several ways, and DFT relaxed only the highest point of the lowest one or two, with the height of its centre held and springs that keep its bonds from stretching far, which can raise it. A point whose layer then moved by over 0.8 Å is passed over, so the easiest way in may be lower. It lay 2.2 Å from the slab, and at -0.01 eV against the free molecule in rev-vdW-DF2. So no clear barrier over the gas was seen, but the potential may hide one further in. The layer moved by up to 0.3 Å in that relaxation, so a point further in may lie higher.", "in_rev-vdW-DF2": {"bonded": "H to 1 Mo (×2)", "bonded_on_the_clean_face": "H to 1 Mo (×2)", "bonds_to_the_slab_Å": {"H1–Mo(s)": [1.94], "H2–Mo(s)": [1.95]}, "own_bonds_Å": {"H1–H2": 0.84}, "bader_charge_e": -0.1, "bader_charges_e": {"H1": -0.06, "H2": -0.04}, "work_function_eV": {"the_layer_alone": 4.8, "with_it": 4.79}, "wavenumbers_cm-1": "292 301 344 810 1386 2894", "to_the_nearest_spectators_Å": ["H1–Br(l) 3.16", "H2–Br(l) 3.37", "H2–Br(l) 3.53"], "structure_Å": "H1 0.00 0.00 1.01; H2 -0.12 -0.79 0.74; Mo(s) 0.42 0.17 -0.88; Br(l) -0.14 2.95 2.15; Br(l) -3.03 -1.84 2.07; Br(l) 3.21 -1.41 1.71"}, "doubts": ["Some of these results are doubtful; see the notes after them."], "notes_on_the_results": {"doubts": ["On PET-MAD 8 of 40 starts of H2* on the clean face broke up, so it may split as it lands. Its state is only the lowest that stayed whole."]}, "run_times": ["a search for a fragment's layers with the learned potential PET-MAD (80 atoms): 1,200 s on 16 vCPUs (AMD EPYC).", "anneals by molecular dynamics, and relaxations with a learned potential, and not DFT (74 atoms): 99 s on one shared H100.", "relaxations with a learned potential, and not DFT, 2 runs (74 to 76 atoms): 1 to 2 s each on one shared H100.", "rev-vdW-DF2 relaxation of a slab in our DFT code, 9 runs (74 to 76 atoms): 63 to 221 s each on 16 vCPUs (AMD EPYC, Intel Xeon).", "rev-vdW-DF2 single point on a slab in our DFT code, with a search for lower electronic states, 4 runs (74 to 76 atoms): 50 to 382 s each on 16 vCPUs (AMD EPYC, Intel Xeon).", "a search for a fragment's poses with the learned potential PET-MAD (68 atoms): 191 s on 16 vCPUs (AMD EPYC).", "a search for a fragment's poses among spectators with the learned potential PET-MAD (76 atoms): 272 s on 16 vCPUs (AMD EPYC).", "r²SCAN+rVV10 single point on a slab in our DFT code, with a search for lower electronic states, 3 runs (74 to 76 atoms): 127 to 234 s each on 16 vCPUs (AMD EPYC).", "optB88-vdW single point on a slab in our DFT code, with a search for lower electronic states, 3 runs (74 to 76 atoms): 54 to 82 s each on 16 vCPUs (AMD EPYC, Intel Xeon).", "RPBE single point on a slab in our DFT code, with a search for lower electronic states, 3 runs (74 to 76 atoms): 71 to 101 s each on 16 vCPUs (AMD EPYC, Intel Xeon).", "rev-vdW-DF2 force constants of an adsorbate by finite differences in our DFT code (76 atoms): 216 s on 16 vCPUs (Intel Xeon).", "rev-vdW-DF2 relaxation with a molecule's height held in our DFT code, with the learned potential PET-MAD choosing the steps, 2 runs (76 atoms): 134 to 146 s each on 16 vCPUs (AMD EPYC, Intel Xeon)."]}